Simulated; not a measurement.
{"formula": "TiTa3Mn2", "space_group": "P4/mmm", "property": "orbital make-up of the electronic states", "method": {"name": "r²SCAN, with Löwdin's projections of the states", "program": "our DFT code", "known_error": "In our tests on 61 crystals, our DFT code and VASP agreed within 0.05 eV on a centre and 1 point on a share nine times in ten, but another choice of orbitals often changes a share by 10 to 60% of itself, and typically moves a centre by 0.1 eV, or by 0.3 for an early metal's d and 0.7 for a metal's p."}, "notes": ["Our DFT code projects the states on free atoms' orbitals, made orthogonal by Löwdin's method, and our own script averages over energy, so counts and shares are approximate.", "A shell's centre is the mean energy of the middle 80% of its filled states, over all its element's atoms, and its marks are the means around their 10% and 90% points. Its count includes its share of the bonds, so a formally empty shell has one too.", "Energies are from the Fermi level, and states are counted down to −12 eV, or −17 for Ti 3d and Ta 5d. A shell may have gaps between its marks, so its centre is a mean and needn't be a level. Weight in a distant band can pull a mark far out, and the centre too.", "Densities of states are of both spins, and are converged to about 5%, except beside narrow peaks and in dips. Those at the Fermi level are averaged over about 0.1 eV, so beside a steep edge they take in its tail.", "The rest of the states lies in shells that aren't named, such as most elements' outer s, or in no orbital, as between the atoms. Most metals' empty p shells aren't projected on, so their neighbours' counts and shares take in part of that weight.", "These states are calculated without spin–orbit coupling, which would split Ta 5d."], "values": {"filled_shells": {"Ti 3d": {"electrons_per_atom": 2.9, "centre_eV": -1.27, "lower_mark_eV": -3.3, "upper_mark_eV": -0.3}, "Ta 5d": {"electrons_per_atom": 4.0, "centre_eV": -2.36, "lower_mark_eV": -4.2, "upper_mark_eV": -0.6}, "Mn 3d": {"electrons_per_atom": 6.0, "centre_eV": -1.83, "lower_mark_eV": -3.6, "upper_mark_eV": -0.7}}, "states_at_the_fermi_level_per_eV_per_atom": 0.58, "mean_states_per_eV_per_atom_in_ranges_from_the_fermi_level": {"−1.5 to 0 eV": 1.28, "−0.3 to 0 eV": 0.8, "0 to 0.3 eV": 0.51, "0 to 1.5 eV": 0.87}, "shares_at_the_fermi_level_percent": {"Ta 5d": 37, "Ti 3d": 24, "Mn 3d": 18, "the rest": 21}, "states_at_the_fermi_level_per_eV_per_atom_of_its_element": {"Ti 3d": 0.84, "Ta 5d": 0.43, "Mn 3d": 0.32}}, "structure": {"cell": {"a": 3.061, "c": 9.726}, "sites": [["Ti", "1a", 0, 0, 0], ["Ta", "1d", 0.5, 0.5, 0.5], ["Ta", "2h", 0.5, 0.5, 0.1894], ["Mn", "2g", 0, 0, 0.3436]], "relaxed_in": "r²SCAN", "starting_structure": "a calculated one from the Alexandria database"}, "ground_state": {"method": "r²SCAN", "program": "our DFT code", "energy_above_hull_meV_per_atom": 39, "magnetic_order": "none"}, "notes_on_the_results": {"notes": ["Within 1.5 eV of the Fermi level the density of states, per eV and atom and averaged over about 0.1 eV, is highest (1.99) at +1.30 eV. Within 1.5 eV of the Fermi level it is lowest (0.40) at +0.45 eV."]}, "run_times": {"this_property": ["Our DFT code, r²SCAN single point with density of states (6 atoms, 576 k-points, 3,087-point k-mesh for the density of states): 34 s on 4 vCPUs (AMD EPYC)."]}}